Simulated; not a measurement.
{"formula": "C", "space_group": "P6_3/mmc", "property": "the elastic constants, and the bulk, shear and Young's moduli", "method": {"name": "small strains, starting from the crystal as relaxed in LDA", "program": "our DFT code", "run_in": "LDA", "as_run": ["Our DFT code strained the relaxed crystal, in LDA."], "by_quantity": ["bulk modulus: LDA, Hill's mean"], "in_general": "The cell is strained slightly along each independent direction, its atoms are relaxed, and the elastic constants are read from the stresses, in the ground state's own method and magnetic order. The moduli are Hill's means for a dense polycrystal at 0 K. They say how a perfect crystal gives at first, and nothing of when it yields or breaks. Our DFT code, VASP or ABINIT gives the forces and stresses, and our own scripts fit the constants to them. Outside our DFT code they also relax the atoms, and they correct VASP's stress for its cutoff."}, "notes": ["Our DFT code strained the relaxed crystal, in LDA."], "caution": "Some of these results are doubtful; see the notes after them.", "structure": {"cell": {"a": 2.445, "c": 6.651}, "sites": [["C", "2b", 0, 0, 0.25], ["C", "2c", "1/3", "2/3", 0.25]], "relaxed_in": "LDA", "starting_structure": "a measured one from the Crystallography Open Database"}, "values": {"bulk_modulus_in_GPa": 161, "shear_modulus_in_GPa": 117, "Young's_modulus_in_GPa": 282}, "notes_on_the_results": {"notes": ["Elastic constants in GPa (atoms relaxed under strains of about 2%, x along a and y in the plane of a and b): C₁₁ = 1097, C₁₂ = 212, C₁₃ = −2.6, C₃₃ = 29.9, C₄₄ = 3.9.", "A polycrystal, by Hill's mean: bulk modulus 161 GPa, shear modulus 117 GPa, Young's modulus 282 GPa, Poisson's ratio 0.21. The crystal is so anisotropic that the mean is only a rough guide, since Reuss's and Voigt's bounds put the bulk modulus between 28.4 and 293 GPa and the shear modulus between 8.9 and 225 GPa."]}, "run_times": {"this_calculation": ["Our DFT code, LDA relaxation in a fixed cell for the elastic constants, 3 runs (4 atoms, 9,900 k-points): from 1 s (1 step) to 25 s (6 steps) on 16 vCPUs, summing to 40 s.", "Our DFT code, LDA relaxation in a fixed cell for the elastic constants (4 atoms, 9,900 k-points, 1 step): 2 s on 4 vCPUs (AMD EPYC).", "Together these used 11 vCPU-minutes."]}}